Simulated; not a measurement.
{"formula": "Sr3Mn2O6", "space_group": "I4/mmm", "property": "phonon spectrum", "method": {"name": "harmonic phonons by finite displacements in r²SCAN+U", "program": "The DFT code for the forces and phonopy 4.13 for the interpolation, with our own scripts for the force constants and sums", "known_error": "In our tests of r²SCAN on magnetic insulators, mostly with a U, the highest optical frequency at Γ, without any longitudinal shift, was typically 1% from the measured one and at worst 35% (17 crystals), and the entropy, which lacks the spins' part, up to 22% too low (4)."}, "notes": ["The force constants are from frozen waves at 5 distinct wavevectors, on a superlattice that is at least 7 Å across.", "Its magnetic state has less symmetry than its space group, as has any distortion that comes with it, which can split modes, and where it makes two kinds of one named point, the softer is listed.", "The LO–TO splitting is from Born charges and ε∞ found by perturbation theory with PBEsol+U, on the crystal as relaxed in PBEsol+U, with a U of 3.9 eV on Mn, so the longitudinal modes and the highest frequency are less sure than the rest.", "The optical frequencies at Γ are without the shift of the longitudinal modes.", "On a superlattice under 10 Å across the displacements may be off by 5% or more, since it has few of the long waves on which they rest.", "The sums over the modes are given whether or not the crystal survives to each temperature, and leave out anharmonicity, thermal expansion and the spins' part.", "An instability between the calculated wavevectors could be missed, as could a weak one to a uniform strain.", "The Debye temperature is that of a Debye spectrum with the same mean frequency, and can lie far from the usual one, which rests on the sound waves.", "The dispersion's lines are in the reciprocal axes of the conventional cell, and run from Γ up to the wave that doubles the primitive cell. A point with * is interpolated, which is least sure for the lowest branches, and can make a real mode imaginary. At ζ = 0 the longitudinal modes have their shift for that direction. On a superlattice under 10 Å across, a low mode with * can be off by half or more, as one was in our test of HfVGe. The moments make some equivalent directions unlike. Each line is only one of those, and its indices don't say which.", "Wavevectors q are in the reciprocal axes of the conventional cell.", "The remaining notes are on the crystal's structure and ground state.", "In our tests on oxides, the gap in r²SCAN with a U missed measured ones by 0.5 eV on average, and was about as often too wide as too narrow.", "r²SCAN+U can choose the wrong magnetic order, or give one to a crystal that really has none."], "caution": "The crystal's structure or ground state is in some doubt; see the notes after the results.", "structure": {"cell": {"a": 3.807, "c": 20.427}, "sites": [["Sr", "2a", 0, 0, 0], ["Sr", "4e", 0, 0, 0.1843], ["Mn", "4e", 0, 0, 0.4029], ["O", "4e", 0, 0, 0.3045], ["O", "8g", 0, 0.5, 0.0839]], "relaxed_in": "r²SCAN+U (U = 1.7 eV on Mn)", "starting_structure": "a calculated one from the Alexandria database"}, "values": {"has_imaginary_modes": false, "highest_frequency_cm-1": 749, "optical_frequencies_at_gamma_cm-1": [95, 95, 111, 111, 157, 157, 168, 176, 180, 180, 197, 204, 218, 228, 228, 249, 250, 256, 355, 355, 361, 361, 366, 409, 519, 546, 546, 547, 547, 560], "highest_longitudinal_frequency_at_gamma_cm-1": 693, "frequencies_at_zone_boundary_cm-1": {"q = (0, 0, 1)": [55, 55, 59, 59, 93, 103, 120, 120, 156, 156, 184, 184, 190, 203, 223, 226, 226, 248, 250, 250, 257, 355, 355, 361, 361, 412, 415, 546, 546, 547, 547, 560, 610], "q = (1/2, 0, 1/2)": [103, 103, 120, 125, 125, 133, 133, 147, 178, 195, 206, 206, 213, 219, 240, 272, 272, 312, 320, 326, 328, 348, 357, 366, 370, 428, 456, 492, 494, 521, 523, 671, 692], "q = (1/2, 1/2, 0)": [125, 127, 133, 141, 143, 143, 146, 158, 163, 164, 164, 188, 190, 212, 226, 252, 259, 311, 316, 329, 332, 378, 381, 386, 389, 443, 444, 458, 467, 479, 500, 742, 749]}, "dispersion_cm-1": {"(ζ, 0, 0)": {"ζ = 0": [0, 0, 0, 95, 95, 111, 116, 157, 157, 168, 176, 180, 197, 199, 204, 218, 228, 242, 249, 250, 256, 355, 361, 361, 366, 409, 422, 519, 546, 546, 547, 560, 693], "ζ = 1/2*": [103, 103, 123, 124, 127, 127, 133, 150, 179, 193, 206, 206, 213, 218, 240, 272, 272, 312, 320, 326, 328, 348, 357, 366, 370, 427, 456, 491, 495, 521, 523, 671, 692], "ζ = 1": [55, 55, 59, 59, 93, 103, 120, 120, 156, 156, 184, 184, 190, 203, 223, 226, 226, 248, 250, 250, 257, 355, 355, 361, 361, 412, 415, 546, 546, 547, 547, 560, 610]}, "(ζ, ζ, 0)": {"ζ = 0": [0, 0, 0, 95, 95, 111, 116, 157, 157, 168, 176, 180, 197, 199, 204, 218, 228, 242, 249, 250, 256, 355, 361, 361, 366, 409, 422, 519, 546, 546, 547, 560, 693], "ζ = 1/4*": [98, 103, 109, 110, 130, 134, 140, 151, 163, 184, 189, 203, 210, 226, 245, 250, 251, 288, 295, 308, 312, 335, 335, 343, 363, 425, 463, 479, 498, 500, 503, 681, 725], "ζ = 1/2": [125, 127, 133, 141, 143, 143, 146, 158, 163, 164, 164, 188, 190, 212, 226, 252, 259, 311, 316, 329, 332, 378, 381, 386, 389, 443, 444, 458, 467, 479, 500, 742, 749]}, "(0, 0, ζ)": {"ζ = 0": [0, 0, 0, 95, 95, 111, 111, 157, 157, 176, 177, 180, 180, 197, 204, 228, 228, 249, 250, 254, 256, 355, 355, 361, 361, 409, 419, 546, 546, 547, 547, 560, 600], "ζ = 1/2*": [29, 29, 50, 81, 81, 117, 117, 142, 157, 157, 182, 182, 189, 204, 211, 227, 227, 250, 250, 252, 256, 355, 355, 361, 361, 410, 418, 546, 546, 547, 547, 560, 605], "ζ = 1": [55, 55, 59, 59, 93, 103, 120, 120, 156, 156, 184, 184, 190, 203, 223, 226, 226, 248, 250, 250, 257, 355, 355, 361, 361, 412, 415, 546, 546, 547, 547, 560, 610]}}, "density_of_states": {"bin_width_cm-1": 40, "percent_of_modes": [0, 1, 9, 15, 8, 12, 8, 7, 10, 6, 3, 5, 8, 3, 0, 0, 1, 3, 2]}, "mean_frequency_cm-1": 298, "mean_frequency_by_element_cm-1": {"Sr": 145, "Mn": 293, "O": 375}, "debye_temperature_of_the_mean_frequency_K": 571, "widest_gap_cm-1": 0, "zero_point_energy_meV_per_atom": 55.3, "vibrational_free_energy_meV_per_atom": {"50 K": 55, "100 K": 54, "200 K": 43, "298 K": 24, "600 K": -72, "1000 K": -256}, "vibrational_entropy_J_per_K_mol_atoms": {"50 K": 1.1, "100 K": 5.3, "200 K": 14.6, "298 K": 22.2, "600 K": 37.8, "1000 K": 50.2}, "isochoric_heat_capacity_J_per_K_mol_atoms": {"50 K": 3.1, "100 K": 9.5, "200 K": 17.2, "298 K": 20.6, "600 K": 23.7, "1000 K": 24.5}, "isochoric_specific_heat_at_298_K_J_per_g_K": 0.483, "mean_on_site_force_constant_N_per_m": {"Sr": 124, "Mn": 320, "O": 156}, "rms_displacement_along_one_axis_at_298_K_Å": {"Sr": 0.074, "Mn": 0.058, "O": 0.084}, "rms_displacement_along_one_axis_at_0_K_Å": {"Sr": 0.038, "Mn": 0.036, "O": 0.059}, "rms_displacement_by_axis_at_298_K_Å": {"Sr": {"c": 0.071, "perpendicular to c": 0.075}, "Mn": {"c": 0.066, "perpendicular to c": 0.054}, "O": {"c": 0.091, "perpendicular to c": 0.08}}}, "ground_state": {"method": "r²SCAN+U", "program": "dft", "energy_above_hull_meV_per_atom": 27, "magnetic_order": "antiferromagnetic"}, "notes_on_the_results": {"notes": ["The zone's boundary is listed only where a wave doubles the cell. The softest mode there has 52% of its kinetic energy on Sr, 27% on Mn and 20% on O, and moves the atoms mostly perpendicular to c. Sr moves furthest.", "The spectrum has no gap wider than 6 cm⁻¹.", "The forces are those of its calculated antiferromagnetic order at 0 K.", "The remaining notes are on the crystal's structure and ground state.", "Another structure of this formula, one built by analogy with a form of Sr₃Co₂O₆, in space group R-3c, lies 23 meV per atom below the crystal.", "In rougher runs, whose k-points may differ, another magnetic order lies only 1.7 meV per Mn above the one that is given, and has a gap in r²SCAN+U that is about 0.8 eV narrower."]}, "run_times": {"this_property": ["r²SCAN+U single point, 49 runs (spin-polarised): from 16 s (22 atoms, 96 k-points) to 2.1 min (44 atoms, 48 k-points) on 16 vCPUs, summing to 54 min.", "PBEsol+U single point, 4 runs (22 atoms, spin-polarised): from 12 s (36 k-points) to 17 s (24 k-points, light settings) on 4 vCPUs (Intel Xeon), summing to 59 s.", "PBEsol+U single point (22 atoms, 128 k-points, spin-polarised): 14 s on 16 vCPUs (Intel Xeon).", "PBEsol+U search for the lowest filling of the orbitals, 2 runs (22 atoms, 15 k-points, spin-polarised, light settings): 12 to 15 s each on 4 vCPUs (Intel Xeon).", "PBEsol+U relaxation (22 atoms, 36 k-points, spin-polarised, 7 steps): 14 s on 16 vCPUs (Intel Xeon).", "PBEsol+U single point with band energies, 2 runs (22 atoms, 128 k-points, spin-polarised): 20 s (bands at 21 k-points) and 33 s (bands at 64 k-points) on 16 vCPUs (Intel Xeon).", "PBEsol+U DFPT permittivity and Born charges with their ground state (22 atoms, 72 k-points, further k-points of its own for the field's response, spin-polarised): 2.6 min on 16 vCPUs (Intel Xeon).", "phonopy, phonon spectrum and thermal properties from given force constants (11 atoms): 3 s on 4 vCPUs (AMD EPYC).", "phonopy, phonon density of states from given force constants (11 atoms): 3 s on 4 vCPUs (AMD EPYC).", "phonopy, phonon dispersion from given force constants (11 atoms): 2 s on 4 vCPUs (AMD EPYC).", "Together these used 16 vCPU-hours."]}}